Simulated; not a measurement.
{"formula": "Ba3SrO4", "space_group": "Cmmm", "property": "point defect", "of": {"defect": "V on Sr's site"}, "method": {"name": "HSE06 supercell at one k-point, with the atoms held where r²SCAN left them after a search in PBEsol, and corrected for its size", "program": "VASP 6.6.1, with our DFT code for the band gap and the permittivities, and pydefect 0.10.1 for the correction", "known_error": "Twelve levels of V to Ni in five semiconductors, none an oxide or halide, lay 0.2 eV too near the valence band on average and up to 0.75."}, "notes": ["Charges from +3 to −1 were calculated, in a supercell of 48 atoms whose images lie 10.2 Å apart. There, at one mean-value k-point, away from Γ, VASP relaxed 30 defect structures with PBEsol, and then, with r²SCAN, the best at each charge that the defect held. A relaxation stops, often at its first step in the second functional, once it is predicted to gain under 4 meV more in the first or 8 meV in the second, and that gain is counted. One that runs out of steps may have up to 50 meV left. The size correction (after Kumagai and Oba) uses a static permittivity of 49 to 64 by axis.", "VASP then ran HSE06 on four of the defect's structures and on the perfect cell, with the atoms held. Those are the states that were stable in r²SCAN or might become so, with any other spin that lay lowest in PBEsol but that neither of the two could hold, and the hybrid hasn't tested any other charge. The valence-band top is the perfect cell's highest level, moved by r²SCAN's step from its k-point to the true top, and the gap of 3.4 eV is HSE06's by our DFT code.", "Where V has a partly filled d or f shell, its levels are less sure, since its structures and spins come from semilocal functionals, and a hybrid too can misplace such a shell.", "Only the nearest neighbours are listed, so longer bonds may be left out.", "The remaining notes are on the crystal's structure and ground state.", "The gap in r²SCAN is typically 20 to 30% too narrow, by our tests."], "caution": "Some of these results are doubtful; see the notes after them.", "structure": {"cell": {"a": 7.719, "b": 10.903, "c": 3.853}, "sites": [["Ba", "2a", 0, 0, 0], ["Ba", "4f", 0.25, 0.25, 0.5], ["Sr", "2b", 0.5, 0, 0], ["O", "4h", 0.2595, 0, 0.5], ["O", "4i", 0, 0.2559, 0]], "relaxed_in": "r²SCAN", "starting_structure": "a calculated one from the Alexandria database"}, "values": {"host_band_gap_eV": 3.4, "stable_charges": [3, 2, 0], "further_charges_may_be_stable": true, "transition_levels": [{"charges": "+3/+2", "above_valence_band_eV": 1.76, "below_conduction_band_eV": 1.64}, {"charges": "+2/0", "above_valence_band_eV": 2.78, "below_conduction_band_eV": 0.62}]}, "ground_state": {"method": "r²SCAN", "program": "our DFT code", "energy_above_hull_meV_per_atom": 24, "magnetic_order": "none"}, "notes_on_the_results": {"notes": ["As the Fermi level rises through the gap, the defect's charge goes from +3 to +2, then 0. (+3/+2) lies 1.76 eV above the valence-band top and 1.64 eV below the conduction-band bottom. (+2/0) lies 2.78 eV above the valence-band top and 0.62 eV below the conduction-band bottom. It takes more than one electron at once, but there the charge +1 lies 0.02 eV higher, so near that a negative U isn't shown. No negative state was found to be stable in the gap.", "Counting from the valence-band top, the study from r²SCAN's energies, in the same gap, has (+3/+2) at 2.15 eV; (+2/0) at 2.96 eV.", "At a charge of +3, it has 4 O at 1.74 Å, where Sr had 6 O at 2.67 Å (of which 2 O are now 3.66 Å away), and lies 0.6 Å off the site, and 2 O atoms have moved 1.1 to 1.2 Å towards the defect's site. At a charge of +2, with one unpaired electron and 91% of the atoms' spin on one V, it has 4 O at 1.81 to 1.85 Å, where Sr had 6 O at 2.67 Å (of which 2 O are now 3.68 Å away), and lies 0.7 Å off the site, and 2 O atoms have moved 0.9 to 1.0 Å towards the defect's site. At a charge of 0, with three unpaired electrons and 95% of the atoms' spin on one V, it has 3 O at 1.92 to 1.98 Å, where Sr had 6 O at 2.67 Å (of which 3 O are now 3.66 to 3.69 Å away), and lies 0.9 Å off the site.", "HSE06 often makes so wide a gap too narrow, by a few tenths of an eV or, in the widest, by over 2 eV, so levels may lie further from one edge or both than is given, and one just inside the true gap may be missed."]}, "run_times": {"this_property": ["Our DFT code, r²SCAN single point (8 atoms, 54 k-points): 5 s on 4 vCPUs (AMD EPYC).", "Our DFT code, HSE06 single point with band energies (8 atoms, 54 k-points, bands at 1 k-point): 27 s on 16 vCPUs (AMD EPYC).", "Our DFT code, r²SCAN single point with band energies (8 atoms, 128 k-points, bands at 4 k-points): 7 s on 4 vCPUs (AMD EPYC).", "Our DFT code, r²SCAN DFPT Γ-point phonons, permittivity and Born charges with their ground state (8 atoms, 96 k-points, further k-points of its own for the field's response): 20 s on 16 vCPUs (AMD EPYC).", "pydefect, finite-size charge corrections, 32 runs: 2 to 3 s each on 4 vCPUs (AMD EPYC), summing to 71 s.", "Its runs, timed or not, include those on the perfect crystal, and the semilocal search for the defect's structures."]}}